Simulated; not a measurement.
{"formula": "EuCuScSeS2", "space_group": "Cmcm", "property": "relaxed structure and formation energy", "method": {"name": "r²SCAN", "program": "dft", "known_error": "On compounds other than oxides and halides in our tests, it missed measured formation enthalpies by 0.06 eV per atom and volumes by 1.6% on average. Its competing phases and elements may have used any of our builds. Put on one zero, their energies agreed within 0.13 meV per atom in nine of ten, but about one magnetic run in fifty ended in another state."}, "notes": ["A learned potential took the relaxation's first steps, and DFT finished it. No distortion of lower symmetry was looked for, except any that an order of spins or orbitals brings, so the crystal may be unstable against one.", "The hull is built from a list of measured and predicted phases of these elements, in the same method. Most of those were relaxed by a learned potential and then loosely by DFT, which in a few left the potential's cell as it was.", "In our tests the cohesive energies of 22 transition metals missed by 0.4 eV per atom on average, and a compound carries its elements' errors in proportion.", "Our list of phases has no other structure of this formula, so none was compared.", "r²SCAN can make the volume of a compound of divalent Eu 5% too small.", "r²SCAN can choose the wrong magnetic order, or give one to a crystal that really has none."], "caution": "Some of these results are doubtful; see the notes after them.", "structure": {"cell": {"a": 3.843, "b": 12.97, "c": 10.007}, "sites": [["Eu", "4c", 0, 0.2352, 0.25], ["Cu", "4c", 0, 0.5278, 0.25], ["Sc", "4a", 0, 0, 0], ["Se", "4c", 0, 0.9145, 0.25], ["S", "8f", 0, 0.3703, 0.5641]], "relaxed_in": "r²SCAN", "before_relaxation": {"source": "a calculated one from the Open Quantum Materials Database", "space_group": "Cmcm", "cell": {"a": 3.828, "b": 12.913, "c": 10.015}, "sites": [["Eu", "4c", 0, 0.233, 0.25], ["Cu", "4c", 0, 0.5289, 0.25], ["Sc", "4a", 0, 0, 0], ["Se", "4c", 0, 0.9121, 0.25], ["S", "8f", 0, 0.3689, 0.5631]]}}, "values": {"formation_energy_eV_per_atom": -1.769, "energy_above_hull_meV_per_atom": 22, "cohesive_energy_eV_per_atom": 4.86, "band_gap_eV": 0.12, "gap_is_direct": true, "least_direct_gap_eV": 0.12, "density_g_per_cm3": 5.37, "volume_Å3_per_atom": 20.78, "magnetic_order": "ferromagnetic", "kind_of_order_is_decided_in_this_method": false, "net_moment_μB_per_formula_unit": 7.0, "dimensions_of_bonding": 3, "is_polar": false, "nearest_neighbours_Å": {"Cu–S": 2.28, "Cu–Se": 2.42, "Sc–S": 2.63, "Eu–S": 3.0}, "neighbours": {"Eu": "6 S (4 at 3.00 and 2 at 3.60 Å), 2 Se at 3.02 Å, 2 Cu at 3.31 Å and 2 Eu at 3.84 Å [1 more Cu at 3.80 Å]", "Cu": "2 S at 2.28 Å, 2 Se at 2.42 Å, 4 Sc at 3.18 Å and 2 Eu at 3.31 Å [CuS₂Se₂ tetrahedron]", "Sc": "4 S at 2.63 Å, 2 Se at 2.74 Å and 4 Cu at 3.18 Å [ScS₄Se₂ octahedron, angles 86 to 94°]", "Se": "2 Cu at 2.42 Å (105° apart), 2 Sc at 2.74 Å and 2 Eu at 3.02 Å", "S": "1 Cu at 2.28 Å, 2 Sc at 2.63 Å and 3 Eu (2 at 3.00 and 1 at 3.60 Å)"}, "shortest_distances_of_other_pairs_Å": {"Cu–Cu": 3.84, "Sc–Sc": 3.84, "Eu–Sc": 3.95}, "lowest_mixture_of_other_formulas": [{"formula": "EuSc2S4", "space_group": "Pnma", "share_of_atoms": 0.389, "formation_energy_eV_per_atom": -2.314, "structure_is_by_analogy": true}, {"formula": "Eu2CuSe3", "space_group": "Pnma", "share_of_atoms": 0.333, "formation_energy_eV_per_atom": -1.676, "structure_is_by_analogy": true}, {"formula": "CuScS2", "space_group": "P3m1", "share_of_atoms": 0.222, "formation_energy_eV_per_atom": -1.493, "structure_is_from": "the Materials Project"}, {"formula": "Cu", "share_of_atoms": 0.056}], "energy_above_that_mixture_meV_per_atom": 22}, "notes_on_the_results": {"notes": ["Through its 2 Se and 6 S, Eu shares faces with 2 Eu, edges with 4 Eu, 3 Cu and 6 Sc, and corners with 4 Cu and 4 Sc. Through its 2 Se and 2 S, Cu shares edges with 3 Eu and 4 Sc, and corners with 4 Eu and 2 Cu (Cu–Se–Cu 105°). Through its 2 Se and 4 S, Sc shares edges with 6 Eu, 4 Cu and 2 Sc, and corners with 4 Eu and 2 Sc (Sc–Se–Sc 132°).", "The formation energy is relative to distorted bcc Eu (antiferromagnetic in r²SCAN), fcc Cu, hcp Sc (ferromagnetic in r²SCAN, unlike the real metal; the moments lower that metal by about 40 meV per Sc atom), trigonal Se and orthorhombic S₈.", "The magnetic order is undecided, since the lowest states are too close to rank with confidence.", "The band gap is direct, at a point near k = (0, 0.67, 0). Both edges of the gap belong to the majority spin. The valence bands are as high at the zone-boundary point k = (0, 1, 0), to within 0.01 eV. r²SCAN puts europium's filled 4f states too high, so the real gap may be much wider than r²SCAN's. Here k is in the reciprocal axes of the conventional cell."]}, "run_times": {"relaxation_and_ground_state": ["The learned potential PET-OMat, first guess at the structure, which DFT may not use (12 atoms): 7 s on 4 vCPUs (AMD EPYC).", "r²SCAN single point, 5 runs (12 atoms, spin-polarised): from 15 s (48 k-points) to 40 s (160 k-points) on 4 vCPUs (Intel Xeon), summing to 2.3 min.", "r²SCAN single point, 7 runs (spin-polarised): from 11 s to 50 s (both of those: 24 atoms, 48 k-points, light settings) on 16 vCPUs, summing to 2.9 min.", "r²SCAN relaxation (12 atoms, 160 k-points, spin-polarised, 6 steps): 22 s on 16 vCPUs (Intel Xeon).", "r²SCAN single point with band energies, 2 runs (12 atoms, 160 k-points, spin-polarised): 18 s (bands at 12 k-points) and 25 s (bands at 100 k-points) on 16 vCPUs (Intel Xeon).", "Together these used 74 vCPU-minutes."]}}